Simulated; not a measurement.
{"formula": "Ba2MgSb2", "space_group": "Cmc2_1", "property": "Raman spectrum", "method": {"name": "harmonic modes at Γ, from force constants by displacements in r²SCAN+rVV10, and Born charges and Raman tensors by perturbation theory in r²SCAN, with Placzek's formula for a powder's areas at 532 nm and 300 K, off resonance", "program": "The DFT code, with our own scripts for the modes, their symmetries and their areas", "known_error": "In our tests on 40 insulators, half of 110 measured Raman lines were met within 1.4%, and nine in ten within 7%; the line of largest area was the one that is measured strongest in 8 of 10 crystals (whose spectra we took from memory), and no efficiency was set against a measured one."}, "notes": ["Strongest means of largest area. Widths aren't calculated, and a narrow line may stand taller.", "Only a few kinds of bond are examined in naming a mode's motion, so it may also stretch others.", "Stability away from Γ wasn't calculated.", "The values leave out spin–orbit coupling.", "The remaining notes are on the crystal's structure and ground state.", "Without spin–orbit coupling, a narrow gap in r²SCAN+rVV10 of a compound of Sb, Te, Hg or Tl can be too wide as well as too narrow.", "With spin–orbit coupling a gap in r²SCAN+rVV10 is usually too narrow, so it needn't be nearer the real one than the gap without."], "caution": "Some of these results are doubtful; see the notes after them.", "structure": {"cell": {"a": 4.901, "b": 18.34, "c": 8.477}, "sites": [["Ba", "4a", 0, 0.0351, 0], ["Ba", "4a", 0, 0.2049, 0.3244], ["Mg", "4a", 0, 0.408, 0.1448], ["Sb", "4a", 0, 0.1673, 0.7211], ["Sb", "4a", 0, 0.4393, 0.7956]], "relaxed_in": "r²SCAN+rVV10", "starting_structure": "a calculated one from the Open Quantum Materials Database"}, "values": {"lines_allowed_by_symmetry": 27, "strongest_line_cm-1": 65, "strongest_line_percent_of_area": 18, "strongest_line_efficiency_1e-9_per_cm_per_sr": 900, "total_efficiency_1e-9_per_cm_per_sr": 5000, "lines": [{"frequency_cm-1": 50, "symmetry": "A1", "area_percent_of_strongest": 2, "kinetic_energy_and_motion": "Ba 51%, Sb 48%"}, {"frequency_cm-1": 54, "symmetry": "A2", "area_percent_of_strongest": 38, "kinetic_energy_and_motion": "Ba 70%, Sb 28%"}, {"frequency_cm-1": 58, "symmetry": "B2", "area_percent_of_strongest": "<1", "kinetic_energy_and_motion": "Ba 60%, Sb 38%"}, {"frequency_cm-1": 62, "symmetry": "B1", "area_percent_of_strongest": 6, "kinetic_energy_and_motion": "Ba 82%, Sb 18%"}, {"frequency_cm-1": 65, "symmetry": "A1", "area_percent_of_strongest": 100, "kinetic_energy_and_motion": "Ba 55%, Sb 43%"}, {"frequency_cm-1": 69, "symmetry": "A1", "area_percent_of_strongest": 39, "kinetic_energy_and_motion": "Ba 92%"}, {"frequency_cm-1": 78, "symmetry": "A2", "area_percent_of_strongest": 34, "kinetic_energy_and_motion": "Ba 76%, Sb 21%"}, {"frequency_cm-1": 84, "symmetry": "B2", "area_percent_of_strongest": 19, "kinetic_energy_and_motion": "Sb 53%, Ba 45%"}, {"frequency_cm-1": 90, "symmetry": "A2", "area_percent_of_strongest": 4, "kinetic_energy_and_motion": "Sb 51%, Ba 45%"}, {"frequency_cm-1": 92, "symmetry": "B1", "area_percent_of_strongest": 14, "kinetic_energy_and_motion": "Sb 71%, Ba 23%"}, {"frequency_cm-1": 93, "symmetry": "B2", "area_percent_of_strongest": 5, "kinetic_energy_and_motion": "Ba 63%, Sb 35%"}, {"frequency_cm-1": 99, "symmetry": "A1", "area_percent_of_strongest": 73, "kinetic_energy_and_motion": "Sb 66%, Ba 32%"}, {"frequency_cm-1": 99, "symmetry": "A2", "area_percent_of_strongest": 6, "kinetic_energy_and_motion": "Sb 91%"}, {"frequency_cm-1": 101, "symmetry": "B2", "area_percent_of_strongest": 21, "kinetic_energy_and_motion": "Ba 71%, Sb 23%"}, {"frequency_cm-1": 103, "symmetry": "A1", "area_percent_of_strongest": 17, "kinetic_energy_and_motion": "Sb 53%, Ba 42%"}, {"frequency_cm-1": 107, "symmetry": "A1", "area_percent_of_strongest": 73, "kinetic_energy_and_motion": "Sb 50%, Ba 46%"}, {"frequency_cm-1": 107, "symmetry": "B2", "area_percent_of_strongest": 17, "kinetic_energy_and_motion": "Sb 56%, Ba 41%"}, {"frequency_cm-1": 114, "symmetry": "B1", "area_percent_of_strongest": 5, "kinetic_energy_and_motion": "Sb 57%, Ba 43%"}, {"frequency_cm-1": 115, "symmetry": "B2", "area_percent_of_strongest": 6, "kinetic_energy_and_motion": "Sb 88%"}, {"frequency_cm-1": 119, "symmetry": "A1", "area_percent_of_strongest": 4, "kinetic_energy_and_motion": "Sb 71%, Ba 27%"}, {"frequency_cm-1": 123, "symmetry": "B2", "area_percent_of_strongest": 9, "kinetic_energy_and_motion": "Sb 54%, Ba 45%"}, {"frequency_cm-1": 151, "symmetry": "A1", "area_percent_of_strongest": 16, "kinetic_energy_and_motion": "Mg 85%; stretches Mg–Sb"}, {"frequency_cm-1": 177, "symmetry": "B2", "area_percent_of_strongest": 6, "kinetic_energy_and_motion": "Mg 83%; stretches Mg–Sb"}, {"frequency_cm-1": 223, "symmetry": "B2", "area_percent_of_strongest": 4, "kinetic_energy_and_motion": "Mg 94%; stretches Mg–Sb"}, {"frequency_cm-1": 229, "symmetry": "A1", "area_percent_of_strongest": 29, "kinetic_energy_and_motion": "Mg 92%; stretches Mg–Sb"}, {"frequency_cm-1": 234, "symmetry": "B1", "area_percent_of_strongest": 3, "kinetic_energy_and_motion": "Mg 89%; stretches Mg–Sb"}, {"frequency_cm-1": 235, "symmetry": "A2", "area_percent_of_strongest": 7, "kinetic_energy_and_motion": "Mg 91%; stretches Mg–Sb"}], "optical_modes_by_where_symmetry_allows_them": {"Raman": "5A2", "Raman and infrared": "9A1 + 4B1 + 9B2"}, "mean_electronic_permittivity": 8.66}, "ground_state": {"method": "r²SCAN+rVV10", "program": "dft", "energy_above_hull_meV_per_atom": 5, "magnetic_order": "none"}, "notes_on_the_results": {"notes": ["The line at 99 cm⁻¹ is 73% as strong as the strongest, so the calculation's error could make them change places.", "In the vibration at 65 cm⁻¹, with the largest move of an atom taken as 0.1 Å, the first-order changes of length include +0.02 to +0.07 Å for Mg–Sb (2.89 to 3.08 Å long, and changing most at 3.02) and −0.04 to +0.01 Å for Ba–Sb (3.39 to 3.61 Å long, and changing most at 3.61).", "For the three strongest lines, the sites with at least 15% of the kinetic energy are: Ba2 (32%), Sb1 (28%) and Ba1 (23%) in the A1 line at 65 cm⁻¹; Sb1 (37%), Sb2 (29%) and Ba2 (24%) in the A1 line at 99 cm⁻¹; Sb2 (41%) and Ba1 (40%) in the A1 line at 107 cm⁻¹. An element's sites are numbered in the structure's order.", "With a least direct gap of only 1.25 eV in r²SCAN+rVV10, the Raman strengths are rough, and in our test a gap of 1.2 eV gave ZnO the wrong strongest line. They grow fast as a gap narrows, so any error in the gap shows in them, and a laser of 2.33 eV that is near the real gap, or above it, gives other strengths, by resonance.", "Polar modes are given at their transverse frequencies, with only the Raman area that is scattered within about 15 cm⁻¹ of those. Their longitudinal and oblique waves scatter at other frequencies, up to 249 cm⁻¹, and are left out of the lines, the total and the shares.", "The remaining notes are on the crystal's structure and ground state.", "The crystal lies 5 meV per atom above another structure of this formula, one built by analogy with a form of Ba₂ZnSb₂, in space group Ibam."]}, "run_times": {"this_property": ["r²SCAN+rVV10 finite-difference Γ-point phonons with their ground state (10 atoms, 60 k-points): 2.6 min on 16 vCPUs (Intel Xeon).", "r²SCAN DFPT permittivity and Born charges with their ground state (10 atoms, 60 k-points, 225-point k-mesh for the density and further k-points of its own for the field's response): 85 s on 16 vCPUs (Intel Xeon).", "r²SCAN DFPT Raman tensors and χ⁽²⁾ with their ground state (10 atoms, 75 k-points, 405-point k-mesh for the density and further k-points of its own for the field's response): 16 min on 16 vCPUs (Intel Xeon).", "Together these used 5.4 vCPU-hours."]}}